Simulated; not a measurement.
{"formula": "KSr(CO3)2", "space_group": "C2/c", "property": "magnetic ground state among collinear orders", "method": {"name": "r²SCAN", "program": "dft", "known_error": "On oxides and halides that come out as metals without a U in our tests, it told rightly whether a magnet has a net moment or is an antiferromagnet in 25 of 44, and gave moments to 32 of 38 that have no magnetic order. Its competing phases and elements may have used any of our builds. Put on one zero, their energies agreed within 0.13 meV per atom in nine of ten, but about one magnetic run in fifty ended in another state."}, "notes": ["The moments are spins alone, and a site's is that within a sphere whose radius is about 0.4 of its atom's shortest bond.", "A label such as O1 counts that element's sites, in the structure's order.", "r²SCAN can give a metal moments that are too large, or that the real one lacks, and can choose the wrong order."], "caution": "Some of these results are doubtful; see the notes after them.", "structure": {"cell": {"a": 8.795, "b": 10.197, "c": 7.186, "beta": 111.79}, "sites": [["K", "4e", 0, 0.1375, 0.25], ["Sr", "4e", 0, 0.6042, 0.25], ["C", "8f", 0.2416, 0.3815, 0.2722], ["O", "8f", 0.1033, 0.3831, 0.1242], ["O", "8f", 0.175, 0.2237, 0.683], ["O", "8f", 0.2095, 0.0148, 0.6238]], "relaxed_in": "r²SCAN", "starting_structure": "a calculated one from the Alexandria database"}, "values": {"magnetic_order": "ferromagnetic", "kind_of_order_is_decided_in_this_method": false, "net_moment_μB_per_formula_unit": 1.0, "magnetisation_T": 0.078, "site_moments_μB": {"O1": 0.1, "O2": 0.11, "O3": 0.11}, "spin_polarisation_at_fermi_level_percent": -100, "whole_band_gap_of_the_insulating_spin_eV": 6.14, "list_of_orders": [{"order": "parallel spins", "energy_meV_per_magnetic_atom": 0}, {"order": "no moments", "energy_meV_per_magnetic_atom": 21}]}, "ground_state": {"method": "r²SCAN", "program": "dft", "energy_above_hull_meV_per_atom": 73}, "notes_on_the_results": {"notes": ["By their coarse meshes of k-points, the list's energies can be several meV off.", "The polarisation is averaged over about 0.1 eV, and is negative since it favours the minority spin.", "The magnetic order is undecided, since a rougher run with opposed spins, which are slight within the atomic spheres, ended near or below parallel spins and wasn't followed up. The values are for the lowest of the other states.", "No state is clearly lower than this one, of those found from nine collinear starts. The list's distances and energies, per O, are from rougher runs with fewer k-points, on the structure relaxed from parallel spins. With the two compared states relaxed and with the full k-points, the best other state lies 21 meV per O higher. One rougher run, whose opposed spins are slight within the atomic spheres, ended 3.8 meV per O above parallel spins, and isn't counted among the other states. So parallel spins may lead by less or not at all.", "It is a half-metal, with its gap in the majority spin. The crystal's carriers and moments are those of holes in its anions' p bands. A functional without exact exchange spreads such holes too far, and so can a hybrid on the same symmetric structure. A real crystal would probably trap them, on single anions or in bonds between two, and not be a magnetic metal."]}}